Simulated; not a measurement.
{"formula": "La2MgMoO6", "space_group": "P2_1/c", "property": "relaxed structure and formation energy", "method": {"name": "r²SCAN+U (U = 2.7 eV on Mo)", "program": "our DFT code", "known_error": "On oxides and halides with a U in our tests, it missed measured formation enthalpies by 0.03 eV per atom and volumes by 1% on average. Its competing phases and elements may have used any of our builds. Put on one zero, their energies agreed within 0.13 meV per atom in nine of ten, but about one magnetic run in fifty ended in another state."}, "notes": ["The hull is built from a list of measured and predicted phases of these elements, in the same method. Most of those were relaxed by a learned potential and then loosely by DFT, which in a few left the potential's cell as it was.", "The energies of the metals with a U, and of O₂, F₂ and Cl₂, each have a shift that is fitted to measured formation enthalpies.", "A label such as O1 counts that element's sites, in the structure's order.", "The formation energy is relative to double hcp La, hcp Mg, Mo's fitted energy and O₂'s fitted energy.", "In r²SCAN+U, our DFT code puts Mo₂O₃, of which our lists have no measured sample, 0.2 eV per Mo below a mixture of Mo and MoO₂, with the metal at its fitted energy. VASP, whose U acts on other orbitals, puts it 0.1 eV above. So the energy of a reaction in which trivalent Mo changes its valence is unsure by a few tenths of an eV per Mo, which can bear on the energy above the hull. The U also works against Mo–Mo bonds, and removes the pairs of MoO₂'s measured structure.", "Its gap is called direct or indirect in the zone of the magnetic cell, which is twice as large as the crystal's primitive cell and folds its bands.", "The gap in r²SCAN+U may be too narrow, but a U on Mo or W can also open a gap in a crystal that is really a metal.", "r²SCAN+U can choose the wrong magnetic order, or give one to a crystal that really has none."], "caution": "Some of these results are doubtful; see the notes after them.", "structure": {"cell": {"a": 5.643, "b": 5.705, "c": 9.675, "beta": 125.12}, "sites": [["La", "4e", 0.2356, 0.0417, 0.7477], ["Mg", "2a", 0, 0, 0], ["Mo", "2d", 0.5, 0, 0.5], ["O", "4e", 0.1556, 0.2099, 0.4508], ["O", "4e", 0.25, 0.7159, 0.4536], ["O", "4e", 0.342, 0.0222, 0.2538]], "relaxed_in": "r²SCAN+U (U = 2.7 eV on Mo)", "before_relaxation": {"source": "a calculated one from the Alexandria database", "space_group": "P2_1/c", "cell": {"a": 5.621, "b": 5.741, "c": 9.897, "beta": 124.47}, "sites": [["La", "4e", 0.2409, 0.0487, 0.7488], ["Mg", "2a", 0, 0, 0], ["Mo", "2d", 0.5, 0, 0.5], ["O", "4e", 0.1589, 0.1996, 0.4519], ["O", "4e", 0.2511, 0.7082, 0.449], ["O", "4e", 0.3434, 0.0316, 0.248]]}}, "values": {"formation_energy_eV_per_atom": -3.193, "energy_above_hull_meV_per_atom": 0, "band_gap_eV": 1.6, "gap_is_direct": false, "least_direct_gap_eV": 1.64, "density_g_per_cm3": 6.44, "volume_Å3_per_atom": 12.74, "magnetic_order": "antiferromagnetic", "kind_of_order_is_decided_in_this_method": true, "net_moment_μB_per_formula_unit": 0.0, "dimensions_of_bonding": 3, "is_polar": false, "nearest_neighbours_Å": {"Mo–O": 2.01, "Mg–O": 2.05, "La–O": 2.4}, "neighbours": {"La": "8 O at 2.40 to 2.85 Å [2 more O at 3.27 Å]", "Mg": "6 O (2 at 2.05, 2 at 2.08 and 2 at 2.11 Å) [MgO₆ octahedron]", "Mo": "6 O (2 at 2.01, 2 at 2.02 and 2 at 2.09 Å) [MoO₆ octahedron]", "O1": "1 Mg at 2.05 Å, 1 Mo at 2.09 Å and 3 La (1 at 2.40, 1 at 2.66 and 1 at 2.81 Å)", "O2": "1 Mo at 2.02 Å, 1 Mg at 2.11 Å and 3 La (1 at 2.44, 1 at 2.66 and 1 at 2.85 Å)", "O3": "1 Mo at 2.01 Å, 1 Mg at 2.08 Å and 2 La at 2.42 and 2.55 Å"}, "shortest_distances_of_other_pairs_Å": {"La–Mg": 3.27, "La–Mo": 3.29, "La–La": 3.92, "Mg–Mo": 3.96}, "lowest_mixture_of_other_formulas": [{"formula": "La5Mo2O12", "space_group": "C2", "share_of_atoms": 0.633, "formation_energy_eV_per_atom": -3.273, "structure_is_by_analogy": true}, {"formula": "MgO", "space_group": "Fm-3m", "share_of_atoms": 0.2, "formation_energy_eV_per_atom": -3.047, "structure_is_from": "the Materials Project"}, {"formula": "LaMoO3", "space_group": "Pnma", "share_of_atoms": 0.167, "formation_energy_eV_per_atom": -2.956, "structure_is_by_analogy": true}], "energy_above_that_mixture_meV_per_atom": -18}, "notes_on_the_results": {"notes": ["DFT reaches this structure both by itself and after a learned potential has taken the relaxation's first steps. No distortion of lower symmetry was looked for, except any that an order of spins or orbitals brings, so the crystal may be unstable against one.", "Through its 8 O, La shares faces with 1 Mg and 1 Mo, edges with 4 La, 2 Mg and 2 Mo, and corners with 6 La, 1 Mg and 1 Mo. Through its 6 O, Mg shares faces with 2 La, edges with 4 La, and corners with 2 La and 6 Mo. Through its 6 O, Mo shares faces with 2 La, edges with 4 La, and corners with 2 La and 6 Mg.", "Another structure of this formula, one from the Materials Project in space group P-1, lies 13 meV per atom above the crystal.", "Occupations of the d shells' natural orbitals, out of 1 for each spin, with U = 2.7 eV on Mo: Mo, majority 0.98, 0.96, 0.38, 0.34, 0.27 and minority 0.34, 0.32, 0.22, 0.17 × 2.", "The electrons with a U may settle in several states, and this is the lowest that a search found in this cell."]}, "run_times": {"relaxation_and_ground_state": ["The learned potential PET-MAD, first guess at the structure, which DFT may not use (20 atoms): 13 s on 4 vCPUs (AMD EPYC).", "Our DFT code, r²SCAN+U single point, 8 runs (20 atoms): from 13 s (36 k-points, light settings) to 41 s (36 k-points, spin-polarised) on 4 vCPUs (AMD EPYC), summing to 3.6 min.", "Our DFT code, r²SCAN+U single point, 13 runs (spin-polarised): from 7 s (20 atoms, 36 k-points, light settings) to 75 s (40 atoms, 96 k-points) on 16 vCPUs (AMD EPYC), summing to 5.5 min.", "Our DFT code, r²SCAN+U search for the lowest filling of the orbitals, 3 runs (spin-polarised, light settings): from 96 s (40 atoms, 6 k-points) to 5.9 min (20 atoms, 12 k-points) on 4 vCPUs (AMD EPYC), summing to 13 min.", "Our DFT code, r²SCAN+U relaxation, 2 runs (20 atoms, spin-polarised): 12 s (24 k-points, 8 steps) and 36 s (36 k-points, 12 steps) on 16 vCPUs (AMD EPYC).", "Our DFT code, r²SCAN+U single point with band energies, 3 runs (40 atoms, 96 k-points, spin-polarised): from 1.7 min (bands at 10 k-points) to 2.8 min (bands at 75 k-points) on 16 vCPUs (AMD EPYC), summing to 6.9 min.", "Together these used 4.6 vCPU-hours."]}}